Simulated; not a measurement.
{"material": "amorphous SiO₂/largely crystalline HfO₂ with an oxide layer of Mo, at 3.6×10¹⁴ cations/cm²", "family": "thinner and thicker dipole layers between amorphous silica and largely crystalline hafnia", "design": {"dopant": "Mo", "codopant": null, "share": 50, "cations": 4}, "added_cations_1e14_per_cm2": {"Mo": 3.63}, "method": "Learned potentials made this structure. NEP89 quenched the two films, and PET-MAD relaxed them, and then, with every mass set to 25 u, melted the middle of the stack at 5000 K, held it at 3200 K for 4.5 ps, cooled it to 1400 K in 9 ps and then to 100 K, and relaxed it. r²SCAN at 500 eV (PAW, Γ point, dipole correction) then relaxed it for up to 12 steps, towards 0.12 eV/Å. Atoms tagged 0 stayed where the potentials put them, and those tagged 2 moved as one body. The undoped stacks' and crystalline oxides' values were calculated beforehand in the DFT code, with the same PAW files. A threshold shift is the vacuum step of a blank, which is the same stack with a layer of HfO₂, less this stack's. The blank's layer has as many cations as this one. What HSE06 adds to the blank is taken from a blank with eight. No cell was tested for whether bonds still join the silica to the hafnia.", "check_against_measurements": "At this dose the method failed its check. With La, Al and Y, mean shifts from the blank were 0.165 V off, where predicting no shift gives 0.166, though the three came out in the measured order. From the stack with no layer, which wasn't the check's zero, they were 0.05 V off. The measured values were interpolated or scaled from other doses, and the other elements and quantities are unchecked at this one. No measured shift was compared for Mo.", "limits": "There is no silicon channel, gate metal or fixed charge, and the layer was put at the interface by hand. The potentials have no explicit long-range electrostatics. PET-MAD's energies favour large dipoles more than r²SCAN's do, so it probably exaggerates differences between layers. The slab's free faces can set its gap. The melt's height is fixed by an assumed volume for each oxide, which the added thickness mostly repeats.", "note": "This is one small glass. Its step scatters from glass to glass by 0.6 to 1.2 V, depending on the layer, so only the mean of many is a prediction. A state's shares are as the DFT code divides it among the atoms, and another division would give other shares.", "zero_of_the_shifts": "The blank only adds HfO₂ to HfO₂, which should shift nothing, yet its vacuum step lies 0.21 ± 0.05 V from that of the stack with no layer, for an unknown cause. So the zero of these shifts is unsure by about that much, and those from the blank were mostly more negative than the measured ones. This layer's mean shift is negative from the blank and positive from the stack with no layer, so the calculation doesn't show which way it moves a threshold.", "r2SCAN": {"vacuum_step_hafnia_less_silica_eV": -1.046, "slab_gap_eV": 2.842, "highest_filled_state_shares": {"O": 0.95, "Si": 0.0, "Hf": 0.05, "Mo": 0.0}, "lowest_empty_state_shares": {"O": 0.39, "Si": 0.01, "Hf": 0.05, "Mo": 0.55}, "threshold_shift_V": 0.058, "largest_force_left_eV_per_angstrom": 0.147, "dopants": {"Mo": {"effective_coordination_number": 4.06, "oxygen_bond_angstrom": 1.795, "share_of_its_oxygens_on_Si": 0.17, "share_of_its_oxygens_on_Hf": 0.72}}, "Si_O_Si_bridges": 45, "oxygens_on_one_Si": 6, "O_O_bonds": 0}, "structure_from_the_learned_potentials": {"cell_angstrom": [10.5, 10.5, 29.0], "elements": "O O O O O O Si O O O O Si O Si O O O O O O Si Si O O O Si O O Si Si O O Si O O O Si Si O O O Si O Si O Si O O O O O Si Si Si O O Si Si O Si O Si O Si O O O Si O O O Si O O O Hf O O O Hf Hf Hf O O O Hf Hf O O O O O O O O O O O Hf O O Hf O Hf O Hf O O Hf Hf O O Hf O O Hf Hf Hf O O O O O Hf Hf Hf O O O O O O Hf O O O Hf Hf O O Hf Hf O O O O O O Mo Mo O O Mo O O O O O O Mo", "tags": "1000110101101101010001000110101111010011010010111001100011011011001000101211222212112122121222211111122121122121211221122221211112122112111222121111111111111111", "positions_angstrom": [[0.419, 6.029, 13.158], [0.661, 9.747, 8.343], [6.392, 0.08, 6.078], [7.056, 6.276, 7.968], [0.906, 5.641, 10.537], [6.509, 4.424, 9.764], [3.548, 4.322, 8.589], [7.589, 0.226, 14.229], [1.014, 5.761, 5.72], [1.336, 9.75, 10.869], [5.69, 9.367, 13.093], [2.032, 4.522, 6.019], [4.982, 5.498, 14.431], [6.504, 9.296, 10.101], [0.21, 8.219, 6.225], [8.646, 2.053, 9.635], [8.786, 9.761, 7.067], [3.122, 5.639, 9.452], [6.623, 9.384, 8.492], [3.448, 2.837, 9.237], [7.683, 5.137, 8.898], [4.567, 8.664, 12.141], [4.848, 4.446, 7.62], [6.923, 8.059, 6.142], [3.56, 4.6, 5.367], [1.544, 6.366, 9.188], [5.015, 4.397, 11.996], [0.083, 6.417, 8.131], [1.881, 9.525, 9.35], [8.781, 2.547, 8.092], [7.21, 7.958, 10.66], [4.663, 7.069, 12.374], [1.76, 8.896, 12.174], [3.216, 9.41, 12.667], [0.452, 0.403, 5.964], [2.789, 5.171, 12.715], [10.4, 6.648, 6.521], [6.131, 1.59, 6.645], [2.132, 7.418, 11.69], [9.006, 7.477, 12.339], [1.228, 3.154, 5.57], [1.56, 5.952, 12.016], [7.602, 1.926, 7.204], [0.953, 1.858, 6.531], [2.133, 7.914, 9.108], [5.069, 4.354, 6.013], [8.63, 5.908, 9.992], [4.963, 9.116, 10.631], [6.231, 3.352, 16.466], [2.431, 1.623, 7.14], [10.278, 2.245, 7.585], [8.834, 1.167, 13.788], [7.913, 1.556, 10.995], [3.51, 1.493, 8.332], [5.62, 2.829, 5.693], [5.017, 1.381, 7.798], [8.06, 6.728, 11.278], [6.482, 4.255, 11.386], [8.871, 6.285, 6.035], [4.36, 5.559, 12.922], [8.986, 1.332, 12.19], [7.275, 6.494, 6.376], [7.28, 5.516, 12.068], [10.122, 7.406, 13.517], [2.263, 4.556, 7.631], [8.531, 4.134, 7.96], [7.115, 0.182, 10.699], [10.399, 9.663, 6.897], [6.222, 5.468, 5.621], [3.064, 0.186, 9.142], [0.616, 8.704, 13.29], [7.186, 9.444, 6.957], [0.522, 9.035, 19.486], [4.036, 10.182, 23.621], [5.049, 5.286, 17.835], [8.481, 8.314, 16.499], [9.273, 2.536, 21.619], [7.533, 7.742, 23.575], [7.539, 10.185, 23.624], [5.784, 3.783, 23.203], [5.898, 6.887, 19.078], [7.535, 1.125, 22.098], [3.086, 4.475, 16.455], [7.652, 0.954, 20.036], [4.034, 2.489, 23.57], [2.299, 7.954, 19.455], [4.039, 6.37, 22.098], [9.286, 0.006, 21.81], [5.376, 0.722, 15.481], [4.033, 4.933, 23.629], [8.619, 9.02, 18.542], [2.279, 2.529, 21.618], [0.539, 4.929, 23.633], [9.281, 7.783, 21.618], [5.788, 0.006, 21.806], [6.953, 3.521, 19.309], [1.273, 0.799, 17.687], [9.653, 6.85, 17.575], [2.294, 2.115, 19.233], [0.659, 6.546, 20.011], [10.03, 9.906, 16.545], [5.788, 9.035, 23.196], [5.782, 2.533, 21.615], [5.861, 0.09, 19.607], [7.534, 4.934, 23.633], [8.698, 2.719, 19.442], [5.796, 8.81, 18.942], [0.529, 2.487, 23.574], [9.283, 3.784, 23.208], [6.142, 5.368, 16.018], [5.787, 5.254, 21.814], [3.532, 1.953, 17.579], [7.536, 6.373, 22.103], [7.666, 6.534, 19.96], [9.366, 4.153, 18.089], [2.29, 9.032, 23.196], [0.54, 6.367, 22.101], [5.312, 3.109, 18.295], [2.458, 10.492, 15.376], [2.295, 7.778, 21.611], [7.528, 2.491, 23.576], [4.043, 7.74, 23.569], [9.287, 5.257, 21.821], [10.042, 0.027, 18.51], [4.036, 1.12, 22.096], [3.831, 0.097, 16.87], [1.483, 3.894, 18.552], [4.658, 8.85, 15.761], [0.468, 4.903, 15.861], [0.544, 7.738, 23.568], [3.215, 9.376, 18.339], [2.287, 5.251, 21.811], [9.287, 9.036, 23.201], [4.078, 1.069, 19.992], [6.9, 6.892, 17.238], [0.537, 10.178, 23.627], [9.474, 7.507, 19.565], [7.256, 1.476, 16.159], [5.887, 1.132, 17.938], [2.284, 0.003, 21.807], [0.535, 1.119, 22.1], [2.285, 3.783, 23.204], [3.968, 6.686, 19.883], [5.788, 7.782, 21.611], [8.721, 1.565, 17.768], [2.236, 6.665, 17.864], [10.29, 0.527, 14.213], [8.535, 2.364, 14.846], [9.55, 5.225, 16.67], [2.851, 4.982, 18.033], [9.613, 7.441, 15.03], [7.231, 9.898, 16.484], [6.067, 9.445, 14.88], [0.317, 1.49, 19.88], [6.98, 2.737, 11.616], [7.056, 7.954, 14.941], [3.726, 3.774, 19.373], [1.021, 2.365, 15.642], [8.118, 5.086, 15.585], [0.852, 0.705, 15.719]]}, "structure_after_r2SCAN": {"cell_angstrom": [10.5, 10.5, 29.0], "elements": "O O O O O O Si O O O O Si O Si O O O O O O Si Si O O O Si O O Si Si O O Si O O O Si Si O O O Si O Si O Si O O O O O Si Si Si O O Si Si O Si O Si O Si O O O Si O O O Si O O O Hf O O O Hf Hf Hf O O O Hf Hf O O O O O O O O O O O Hf O O Hf O Hf O Hf O O Hf Hf O O Hf O O Hf Hf Hf O O O O O Hf Hf Hf O O O O O O Hf O O O Hf Hf O O Hf Hf O O O O O O Mo Mo O O Mo O O O O O O Mo", "tags": "1000110101101101010001000110101111010011010010111001100011011011001000101211222212112122121222211111122121122121211221122221211112122112111222121111111111111111", "positions_angstrom": [[0.452, 6.034, 13.139], [0.661, 9.747, 8.343], [6.392, 0.08, 6.078], [7.056, 6.276, 7.968], [0.934, 5.642, 10.538], [6.505, 4.431, 9.751], [3.548, 4.322, 8.589], [7.752, 0.113, 14.309], [1.014, 5.761, 5.72], [1.354, 9.733, 10.859], [5.743, 9.403, 13.143], [2.032, 4.522, 6.019], [5.063, 5.387, 14.438], [6.51, 9.28, 10.099], [0.21, 8.219, 6.225], [8.624, 2.062, 9.631], [8.786, 9.761, 7.067], [3.138, 5.645, 9.441], [6.623, 9.384, 8.492], [3.448, 2.837, 9.237], [7.683, 5.137, 8.898], [4.624, 8.68, 12.2], [4.848, 4.446, 7.62], [6.923, 8.059, 6.142], [3.56, 4.6, 5.367], [1.556, 6.365, 9.18], [5.007, 4.443, 11.959], [0.083, 6.417, 8.131], [1.89, 9.519, 9.338], [8.781, 2.547, 8.092], [7.239, 7.952, 10.646], [4.705, 7.092, 12.487], [1.809, 8.892, 12.159], [3.25, 9.419, 12.665], [0.452, 0.403, 5.964], [2.817, 5.193, 12.761], [10.4, 6.648, 6.521], [6.131, 1.59, 6.645], [2.186, 7.414, 11.678], [9.04, 7.475, 12.308], [1.228, 3.154, 5.57], [1.604, 5.952, 12.013], [7.602, 1.926, 7.204], [0.953, 1.858, 6.531], [2.14, 7.912, 9.089], [5.069, 4.354, 6.013], [8.648, 5.896, 9.98], [4.988, 9.084, 10.665], [6.424, 3.206, 16.463], [2.431, 1.623, 7.14], [10.278, 2.245, 7.585], [8.867, 1.152, 13.76], [7.863, 1.564, 10.972], [3.51, 1.493, 8.332], [5.62, 2.829, 5.693], [5.017, 1.381, 7.798], [8.083, 6.72, 11.265], [6.473, 4.262, 11.369], [8.871, 6.285, 6.035], [4.395, 5.559, 12.962], [8.924, 1.365, 12.168], [7.275, 6.494, 6.376], [7.309, 5.5, 12.051], [10.158, 7.408, 13.478], [2.263, 4.556, 7.631], [8.531, 4.134, 7.96], [7.095, 0.178, 10.685], [10.399, 9.663, 6.897], [6.222, 5.468, 5.621], [3.064, 0.186, 9.142], [0.666, 8.698, 13.278], [7.186, 9.444, 6.957], [0.785, 8.784, 19.452], [4.275, 9.941, 23.611], [5.2, 5.109, 17.813], [8.482, 8.042, 16.495], [9.512, 2.295, 21.61], [7.772, 7.501, 23.566], [7.777, 9.944, 23.614], [6.023, 3.542, 23.194], [6.112, 6.699, 19.126], [7.774, 0.884, 22.088], [3.325, 4.175, 16.335], [7.891, 0.747, 20.055], [4.273, 2.248, 23.561], [2.537, 7.646, 19.438], [4.278, 6.129, 22.088], [9.524, -0.235, 21.8], [5.483, 0.54, 15.628], [4.272, 4.692, 23.619], [8.939, 8.831, 18.437], [2.518, 2.288, 21.608], [0.778, 4.688, 23.623], [9.52, 7.542, 21.608], [6.026, -0.234, 21.796], [7.259, 3.37, 19.308], [1.758, 0.376, 17.672], [9.787, 6.587, 17.539], [2.574, 1.884, 19.223], [0.858, 6.292, 19.984], [10.254, 9.825, 16.39], [6.027, 8.794, 23.186], [6.02, 2.292, 21.605], [6.1, -0.087, 19.583], [7.773, 4.693, 23.623], [8.958, 2.446, 19.426], [6.116, 8.61, 18.977], [0.768, 2.246, 23.564], [9.522, 3.543, 23.198], [6.272, 5.194, 15.989], [6.026, 5.013, 21.804], [3.866, 1.726, 17.628], [7.774, 6.132, 22.093], [7.901, 6.348, 19.947], [9.621, 3.841, 17.999], [2.528, 8.791, 23.186], [0.778, 6.126, 22.091], [5.589, 2.966, 18.328], [2.542, 10.506, 15.175], [2.534, 7.538, 21.601], [7.767, 2.25, 23.566], [4.282, 7.499, 23.559], [9.526, 5.016, 21.811], [10.421, -0.197, 18.415], [4.274, 0.88, 22.086], [3.707, -0.13, 16.851], [1.696, 3.575, 18.415], [4.585, 8.704, 15.679], [0.654, 4.799, 15.772], [0.783, 7.497, 23.558], [3.481, 9.019, 18.326], [2.526, 5.01, 21.801], [9.525, 8.795, 23.191], [4.298, 0.811, 19.992], [7.041, 6.685, 17.259], [0.776, 9.938, 23.617], [9.71, 7.315, 19.536], [7.425, 1.277, 16.214], [6.281, 1.07, 18.028], [2.522, -0.238, 21.797], [0.773, 0.878, 22.091], [2.524, 3.542, 23.194], [4.216, 6.485, 19.921], [6.027, 7.541, 21.601], [8.985, 1.284, 17.774], [2.448, 6.363, 17.824], [10.42, 0.604, 13.969], [8.621, 2.301, 14.875], [9.736, 4.974, 16.637], [3.053, 4.674, 17.912], [9.646, 7.448, 14.982], [7.331, 9.682, 16.501], [6.069, 9.316, 14.952], [0.558, 1.253, 19.816], [6.911, 2.727, 11.591], [7.017, 7.774, 14.97], [3.922, 3.58, 19.349], [0.851, 2.159, 15.981], [8.271, 5.009, 15.574], [0.873, 0.551, 15.514]]}, "run_times": ["melt and quench of 2 cells with the learned potential PET-MAD, 64 runs (160 atoms): 2,015 to 5,347 s each on 4 vCPUs (AMD EPYC, Intel Xeon).", "r²SCAN relaxation, 128 runs (160 atoms): 120 to 696 s each on 16 vCPUs (AMD EPYC, Intel Xeon).", "HSE06 single point, 4 runs (160 atoms): 704 to 788 s each on 16 vCPUs (AMD EPYC, Intel Xeon)."]}